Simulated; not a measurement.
{"formula": "BeSiN2", "space_group": "I-42d", "property": "point defect", "of": {"defect": "Al on Si's site"}, "method": {"name": "HSE06 supercell at one k-point, with the atoms held where r²SCAN left them after a search in PBEsol, and corrected for its size", "program": "VASP 6.6.1, with our DFT code for the band gap and the permittivities, and pydefect 0.10.1 for the correction", "known_error": "Only two deep acceptors' levels were checked, which were 0.06 and 0.13 eV deeper than measured; it binds localised holes less deeply than our study in r²SCAN, by up to 2 eV in the widest gaps."}, "notes": ["Charges from +1 to −1 were calculated, in a supercell of 96 atoms whose images lie 9.5 Å apart. There, at one mean-value k-point, away from Γ, VASP relaxed nine defect structures with PBEsol, and then, with r²SCAN, the best at each charge that the defect held. A relaxation stops, often at its first step in the second functional, once it is predicted to gain under 4 meV more in the first or 8 meV in the second, and that gain is counted. One that runs out of steps may have up to 50 meV left. The size correction (after Kumagai and Oba) uses a static permittivity of 8.2 to 8.4 by axis.", "This Al has no valence electron left to give once the defect's charge is −1, so at +1 the further holes are on the host's atoms. Only the nearest neighbours are listed, so longer bonds may be left out.", "The remaining notes are on the crystal's structure and ground state.", "The gap in r²SCAN is typically 20 to 30% too narrow, by our tests."], "caution": "Some of these results are doubtful; see the notes after them.", "structure": {"cell": {"a": 4.051, "c": 8.116}, "sites": [["Be", "4a", 0, 0, 0], ["Si", "4b", 0, 0, 0.5], ["N", "8d", 0.2558, 0.25, 0.125]], "relaxed_in": "r²SCAN", "starting_structure": "a calculated one from the Alexandria database"}, "values": {"host_band_gap_eV": 4.87, "stable_charges": null, "transition_levels": [{"charges": "+1/0", "above_valence_band_eV": null, "below_conduction_band_eV": null}, {"charges": "0/-1", "above_valence_band_eV": null, "below_conduction_band_eV": null}]}, "ground_state": {"method": "r²SCAN", "program": "our DFT code", "energy_above_hull_meV_per_atom": 0, "magnetic_order": "none"}, "notes_on_the_results": {"notes": ["VASP then ran HSE06 on three of the defect's structures and on the perfect cell, with the atoms held. Those are the states that were stable in r²SCAN or might become so, and the hybrid hasn't tested any other charge. The valence-band top is the perfect cell's highest level, moved by r²SCAN's step from its k-point to the true top, and the gap of 4.9 eV is HSE06's by our DFT code.", "As the Fermi level rises through the gap, the defect's charge seems to go from +1 to 0, then −1. (+1/0) isn't settled: at a charge of 0, the study in r²SCAN, with self-interaction taken out, traps its hole, and the hybrid binds it less than that study does, and by under 0.6 eV if at all, on a structure from that study. The charge of +1 may not be stable at all, since the state at a charge of 0 may lie lower. (0/−1) isn't settled: at a charge of 0, the study in r²SCAN, with self-interaction taken out, traps its hole, and the hybrid binds it less than that study does, and by under 0.6 eV if at all, on a structure from that study. Whatever that state's energy, the charges +1 and −1 cross 0.43 eV above the valence-band top and 4.44 eV below the conduction-band bottom, so the acceptor level is at least that deep.", "Counting from the valence-band top, the study from r²SCAN's energies, in the same gap, has (0/−1) at 0.95 eV. That study's energy at a charge of 0 isn't plain r²SCAN's, whose self-interaction tends to spread a carrier. The trapped hole's energy is taken from its orbital, as calculated in the same structure without that carrier.", "At a charge of −1, it has 4 N at 1.84 Å, where Si had 4 N at 1.74 Å. At a charge of +1, it has 4 N at 1.77 to 1.81 Å, where Si had 4 N at 1.74 Å, and lies 0.3 Å off the site, and two N have formed a bond of 1.70 Å.", "With self-interaction taken out, the study in r²SCAN traps a hole 0.95 eV from the valence-band top, at a charge of 0. Methods can differ by half an eV or more on such a carrier, even on one structure.", "These further numbers aren't settled. A state at a charge of 0 isn't counted, since a carrier is bound less than in r²SCAN with its self-interaction taken out. If it is counted, then by HSE06's own states, at +1, 0 and −1, (+1/0) lies 0.26 eV above the valence-band top, and (0/−1) lies 0.59 eV above the valence-band top.", "No starting structure put a second hole into the first one's distortion, so a state with two may lie lower than any here, which would deepen its level or add one.", "HSE06 often makes so wide a gap too narrow, by a few tenths of an eV or, in the widest, by over 2 eV, so levels may lie further from one edge or both than is given, and one just inside the true gap may be missed.", "Another form of this crystal is 2 meV per atom lower, so this one may be unstable to a distortion that this supercell can't hold."]}, "run_times": {"this_property": ["Our DFT code, r²SCAN single point (8 atoms, 128 k-points): 5 s on 4 vCPUs (Intel Xeon).", "Our DFT code, HSE06 single point with band energies (8 atoms, 75 k-points, bands at 1 k-point): 8 s on 16 vCPUs (Intel Xeon).", "Our DFT code, r²SCAN single point with band energies (8 atoms, 245 k-points, bands at 4 k-points): 5 s on 4 vCPUs (Intel Xeon).", "Our DFT code, r²SCAN DFPT Γ-point phonons, permittivity and Born charges with their ground state (8 atoms, 128 k-points, further k-points of its own for the field's response): 17 s on 4 vCPUs (AMD EPYC).", "pydefect, finite-size charge corrections, 14 runs: 2 to 4 s each on 4 vCPUs, summing to 34 s.", "Its runs, timed or not, include those on the perfect crystal, and the semilocal search for the defect's structures."]}}